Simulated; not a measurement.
{"formula": "Cs3SrAg2(SCN)7", "space_group": "I-42m", "property": "effective masses", "method": {"name": "r²SCAN without spin–orbit coupling or phonons, as the bare bands' conductivity masses, averaged over each edge's carriers at 300 K", "program": "The DFT code and BoltzTraP2 26.3.1", "known_error": "We have no test on bands as narrow as its holes', whose masses depend strongly on the functional, and whose real carriers often hop as small polarons, while in our tests the electrons' masses of 12 semiconductors were 8% off HSE06's."}, "notes": ["A carrier's mass is the harmonic mean over directions.", "The distance to the next band is the least at one k-point, among the states within 0.1 eV of the edge.", "Spin–orbit coupling splits a degenerate valence top, and can make the holes' density-of-states mass lighter.", "Values are capped at 50 mₑ. A heavier mass is only rough, and the interpolation's noise can make it far too light.", "Coordinates of k are in the reciprocal axes of the conventional cell.", "The remaining notes are on the crystal's structure and ground state.", "r²SCAN puts Cu's and Ag's filled d levels too high, so such a compound's gap is typically 0.6 to 1.1 eV too narrow, and can close."], "caution": "Some of these results are doubtful; see the notes after them.", "structure": {"cell": {"a": 11.103, "c": 20.2}, "sites": [["Cs", "4c", 0, 0.5, 0], ["Cs", "8i", 0.2353, 0.2353, 0.2053], ["Ag", "8i", 0.1556, 0.1556, 0.9069], ["Sr", "4e", 0, 0, 0.4038], ["C", "4e", 0, 0, 0.2095], ["C", "8i", 0.2029, 0.2029, 0.5084], ["C", "16j", 0.0627, 0.3131, 0.3538], ["N", "4e", 0, 0, 0.2674], ["N", "8i", 0.1305, 0.1305, 0.4948], ["N", "16j", 0.0044, 0.2324, 0.6394], ["S", "4e", 0, 0, 0.1277], ["S", "8i", 0.1954, 0.1954, 0.0286], ["S", "16j", 0.0737, 0.3438, 0.8447]], "relaxed_in": "r²SCAN", "starting_structure": "a calculated one from the Open Quantum Materials Database"}, "values": {"electron_mass_mₑ": 2.1, "electron_masses_by_direction_mₑ": {"in the ab plane": 1.5, "along c": 15}, "electron_density_of_states_mass_mₑ": 3.3, "effective_density_of_conduction_states_at_300_K_per_cm3": 1.5e+20, "conduction_bottom_at": "zone-boundary point k = (0.5, 0.5, 0)", "distance_to_the_next_conduction_band_eV": 0.04, "hole_mass_mₑ": 6.4, "hole_masses_by_direction_mₑ": {"in the ab plane": 4.3, "along c": "over 50"}, "hole_density_of_states_mass_mₑ": 9.0, "effective_density_of_valence_states_at_300_K_per_cm3": 6.7e+20, "valence_top_at": "Γ", "distance_to_the_next_valence_band_eV": 0.0}, "ground_state": {"method": "r²SCAN", "program": "dft", "energy_above_hull_meV_per_atom": 138, "magnetic_order": "none"}, "notes_on_the_results": {"notes": ["Holes, whose edge lies at Γ: 4.32 mₑ in the ab plane and 170 along c, with a harmonic mean of 6.40. Their density-of-states mass, with all bands and valleys, is 8.95 mₑ. Two bands meet at the edge, to within 5 meV.", "HSE06 puts the conduction bottom at Γ, so the electrons' masses may differ from these."]}, "run_times": {"this_property": ["r²SCAN single point with band energies, 6 runs (54 atoms, 2×2×2 k-mesh): from 16 s (bands at 2 k-points) to 9.0 min (bands at 320 k-points) on 16 vCPUs, summing to 24 min.", "BoltzTraP2, band interpolation and Boltzmann transport (54 atoms, 14 bands, 205 irreducible k-points): 4 s on 4 vCPUs (AMD EPYC).", "Together these used 6.4 vCPU-hours."]}}